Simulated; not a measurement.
{"formula": "LuVO4", "space_group": "I4_1/amd", "property": "point defect", "of": {"defect": "Lu vacancy"}, "method": {"name": "HSE06 supercell at one k-point, with the atoms held where r²SCAN left them after a search in PBEsol, and corrected for its size", "program": "VASP 6.6.1, with our DFT code for the band gap and the permittivities, and pydefect 0.10.1 for the correction", "known_error": "This sort of defect wasn't checked systematically, but donors' levels deeper than 0.1 eV were 0.3 eV from measured ones on average, and anion vacancies' 0.5 eV; it binds localised holes less deeply than our study in r²SCAN, by up to 2 eV in the widest gaps."}, "notes": ["Charges from +3 to −3 were calculated, in a supercell of 72 atoms whose images lie 9.9 Å apart. There, at one mean-value k-point, away from Γ, VASP relaxed 46 defect structures with PBEsol, and then, with r²SCAN, the best at each charge that the defect held. A relaxation stops, often at its first step in the second functional, once it is predicted to gain under 4 meV more in the first or 8 meV in the second, and that gain is counted. One that runs out of steps may have up to 50 meV left. The size correction (after Kumagai and Oba) uses a static permittivity of 9.4 to 16.0 by axis.", "The remaining notes are on the crystal's structure and ground state.", "In our tests on thirteen oxides of pentavalent V, the gap in r²SCAN was from 13% narrower than the measured one to 30% wider, and more often wider."], "caution": "Some of these results are doubtful; see the notes after them.", "structure": {"origin_choice": 2, "cell": {"a": 7.016, "c": 6.215}, "sites": [["Lu", "4a", 0, 0.75, 0.125], ["V", "4b", 0, 0.25, 0.375], ["O", "16h", 0, 0.0631, 0.1996]], "relaxed_in": "r²SCAN", "starting_structure": "a measured one from the Crystallography Open Database"}, "values": {"stable_charges": null, "transition_levels": null}, "ground_state": {"method": "r²SCAN", "program": "our DFT code", "energy_above_hull_meV_per_atom": 0, "magnetic_order": "none"}, "notes_on_the_results": {"notes": ["VASP then ran HSE06 on eight of the defect's structures and on the perfect cell, with the atoms held. Those are the states that were stable in r²SCAN or might become so, and the hybrid hasn't tested any other charge. The valence-band top is the perfect cell's highest level, moved by r²SCAN's step from its k-point to the true top, and the gap of 4.5 eV is HSE06's by our DFT code.", "Its levels in HSE06 aren't settled, since not every run finished soundly.", "Counting from the valence-band top, the study from r²SCAN's energies, in the same gap, has (+3/+2) at 0.09 eV; (+2/+1) at 0.57 eV; (+1/−1) at 1.32 eV; (−1/−2) at 1.78 eV; (−2/−3) at 1.91 eV. That study's energy at a charge of −2 isn't plain r²SCAN's, whose self-interaction tends to spread a carrier. The trapped hole's energy is taken from its orbital, as calculated in the same structure without that carrier.", "These further numbers aren't settled. By HSE06's own states, at +3, +2, +1, 0, −1, −2 and −3, (+3/+1) lies 0.48 eV above the valence-band top, (+1/−1) lies 1.45 eV above the valence-band top, the metastable (−2/−3) lies 1.68 eV above the valence-band top and (−1/−3) lies 1.98 eV above the valence-band top."]}, "run_times": {"this_property": ["Our DFT code, r²SCAN single point (12 atoms, 4×4×4 k-mesh): 7 s on 4 vCPUs (AMD EPYC).", "Our DFT code, HSE06 single point (12 atoms, 32 k-points): 12 s on 16 vCPUs (AMD EPYC).", "Our DFT code, r²SCAN single point with band energies (12 atoms, 5×5×5 k-mesh, bands at 4 k-points): 6 s on 4 vCPUs (AMD EPYC).", "Our DFT code, r²SCAN DFPT Γ-point phonons, permittivity and Born charges with their ground state (12 atoms, 4×4×4 k-mesh, further k-points of its own for the field's response): 11 s on 16 vCPUs (AMD EPYC).", "pydefect, finite-size charge corrections, 63 runs: 2 to 4 s each on 4 vCPUs, summing to 2.7 min.", "Its runs, timed or not, include those on the perfect crystal, and the semilocal search for the defect's structures."]}}